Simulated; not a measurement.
{"formula": "C18H22I2N2O7", "space_group": "C2", "property": "point defect", "of": {"defect": "C vacancy", "site_is_one_of": [["C", "4c", 0.0733, 0, 0.237], ["C", "4c", 0.094, 0.2197, 0.4616], ["C", "4c", 0.1115, 0.0339, 0.3768], ["C", "4c", 0.1197, 0.0461, 0.1076], ["C", "4c", 0.1254, 0.2455, 0.5946], ["C", "4c", 0.1562, 0.2779, 0.1196], ["C", "4c", 0.1628, 0.8792, 0.4278], ["C", "4c", 0.1778, 0.093, 0.6437], ["C", "4c", 0.197, 0.911, 0.5574]]}, "method": {"name": "r²SCAN+rVV10 supercell at one k-point, searched from several starting structures in PBEsol, corrected for its size, and set against HSE06's band edges", "program": "VASP 6.6.1, with our DFT code for the band edges and the permittivity, and pydefect 0.10.1 for the correction"}, "notes": ["Only the nearest neighbours are listed, so longer bonds may be left out.", "The remaining notes are on the crystal's structure and ground state.", "In a crystal of molecules, the gap in r²SCAN+rVV10 was typically 35 to 45% narrower than by G₀W₀ in our tests."], "caution": "Some of these results are doubtful; see the notes after them.", "values": {"stable_charges": null, "transition_levels": null, "formation_energy_with_fermi_level_at_valence_band_top_eV": null, "formation_energy_with_fermi_level_in_mid_gap_eV": null}, "structure": {"cell": {"a": 18.594, "b": 5.871, "c": 9.484, "beta": 91.02}, "sites": [["C", "4c", 0.0733, 0, 0.237], ["C", "4c", 0.094, 0.2197, 0.4616], ["C", "4c", 0.1115, 0.0339, 0.3768], ["C", "4c", 0.1197, 0.0461, 0.1076], ["C", "4c", 0.1254, 0.2455, 0.5946], ["C", "4c", 0.1562, 0.2779, 0.1196], ["C", "4c", 0.1628, 0.8792, 0.4278], ["C", "4c", 0.1778, 0.093, 0.6437], ["C", "4c", 0.197, 0.911, 0.5574], ["H", "4c", 0.0272, 0.1146, 0.2292], ["H", "4c", 0.0348, 0.5656, 0.0449], ["H", "4c", 0.0524, 0.8265, 0.2287], ["H", "4c", 0.0541, 0.3411, 0.4242], ["H", "4c", 0.0856, 0.0406, 0.0126], ["H", "4c", 0.1537, 0.7019, 0.1046], ["H", "4c", 0.1748, 0.7262, 0.3684], ["H", "4c", 0.2017, 0.8737, -0.0011], ["H", "4c", 0.2155, 0.8861, 0.1682], ["H", "4c", 0.2365, 0.7889, 0.5958], ["H", "4c", 0.2373, -0.0124, 0.8015], ["O", "2a", 0, 0.6677, 0], ["O", "4c", 0.1163, 0.4489, 0.1272], ["O", "4c", 0.2071, 0.1229, 0.7737], ["O", "4c", 0.224, 0.2782, 0.127], ["N", "4c", 0.1756, 0.8669, 0.0933], ["I", "4c", 0.0873, 0.4924, 0.7349]], "relaxed_in": "r²SCAN+rVV10", "starting_structure": "a measured one from the Crystallography Open Database"}, "ground_state": {"method": "r²SCAN+rVV10", "program": "our DFT code", "energy_above_hull_meV_per_atom": 198, "magnetic_order": "none"}, "notes_on_the_results": {"notes": ["Charges from +2 to −2 were calculated, in a supercell of 102 atoms whose images lie 9.7 Å apart. There, at one mean-value k-point, away from Γ, VASP relaxed 18 defect structures with PBEsol, and then, with r²SCAN+rVV10, the best at each charge that the defect held. A relaxation stops, often at its first step in the second functional, once it is predicted to gain under 4 meV more in the first or 8 meV in the second, and that gain is counted. One that runs out of steps may have up to 50 meV left. The size correction (after Kumagai and Oba) uses a static permittivity of 3.5 to 4.3 by axis. Of the nine sites that C has, only three were calculated.", "The band edges are HSE06's, by our DFT code, 4.7 eV apart. Aligned by the mean electrostatic potential, HSE06's valence-band top lies 0.39 eV below r²SCAN+rVV10's, and its conduction-band bottom 0.45 eV above r²SCAN+rVV10's, whose gap is 3.84 eV with the supercell's settings. These values leave out spin–orbit coupling, which narrows the ground state's gap by 0.02 eV. Unless it is said below, a deep level stays put while those edges move, so its depth changes by that edge's shift.", "The defect's levels aren't settled, since at a charge of +2 a run didn't finish or didn't settle.", "The study goes on without counting those runs of the defect, so none of the numbers below is settled. As the Fermi level rises through the gap, the defect's charge goes from +2 to +1, then 0, then −1, then −2. (+2/+1) lies 0.10 eV above the valence-band top and 4.59 eV below the conduction-band bottom. (+1/0) lies 0.55 eV above the valence-band top and 4.13 eV below the conduction-band bottom. (0/−1) lies 1.59 eV above the valence-band top and 3.10 eV below the conduction-band bottom. (−1/−2) lies 3.87 eV above the valence-band top and 0.82 eV below the conduction-band bottom.", "At a charge of 0, one H atom nearby moves 1.5 Å towards the site, and then has 1 C at 1.08 Å, while 2 other H atoms move 0.8 to 0.9 Å, and two C have formed a bond of 1.48 Å. At a charge of −1, with one unpaired electron and 87% of the atoms' spin on three C and one O, one H atom nearby moves 1.4 Å towards the site, and then has 1 C at 1.08 Å, while one other H atom moves 0.9 Å, and two C have formed a bond of 1.43 Å. At a charge of +1, with one unpaired electron and 82% of the atoms' spin on three C and one O, one I atom nearby moves 1.2 Å away from the site, and then has 1 O at 2.36 Å, 2 C at 2.44 to 2.85 Å and 2 H at 2.79 to 2.86 Å, and 5 atoms have between them formed 1 C–C bond of 1.42 Å, 1 I–O bond of 2.36 Å and 1 C–I bond of 2.44 Å. At a charge of +2, one I atom nearby moves 1.3 Å away from the site, and then has 1 O at 2.35 Å, 1 C at 2.45 Å and 1 H at 2.81 Å, and 5 atoms have between them formed 1 C–C bond of 1.47 Å, 1 I–O bond of 2.35 Å and 1 C–I bond of 2.45 Å. At a charge of −2, one H atom nearby moves 1.5 Å towards the site, and then has 1 C at 1.08 Å, and two C have formed a bond of 1.41 Å.", "Formation energy, not settled: 0.96 eV with the Fermi level in mid-gap (1.07 eV at the valence-band top and −2.20 eV at the conduction-band bottom), with a chemical potential, counted from the element at 0 K, of 0.00 eV for C, in equilibrium with elemental C, N₂ gas at 1000 K and 1 bar, solid NH₄I from the Materials Project and solid CH₄ from the Materials Project. By these energies the crystal can't form from H₂, I₂, N₂ and O₂ at 1000 K and 1 bar (−0.71 eV for H, −1.06 eV for I, −1.03 eV for N and −1.10 eV for O), so, of the growths that its competing phases allow, the one that needs the least of those gases is taken, whether or not it is the best. Where the energy is below zero, the defect would form until it had moved the Fermi level. These energies put the crystal 198 meV per atom above its competing phases of other formulas, so it is taken as level with them, which narrows the chemical potentials' range or fixes them.", "At a charge of 0 the defect can capture an electron from the conduction-band bottom, which frees 3.10 eV. Its luminescence isn't settled, since its levels aren't, so these numbers are only for information. The atoms then move, by 5.5 amu^½ Å in mass-weighted distance, and give 1.22 eV to phonons, so the emission peaks at 1.88 eV. Of that relaxation, 0.25 eV is the correction for the cell's size, mostly for the ions' polarisation beyond it. The motion and its forces are only those within the cell. By the forces that set off that motion, the phonons' mean energy is 117 meV, and so the Huang–Rhys factor is 10. That makes the band 0.89 eV wide at half its height in the cold, and 0.90 eV at 300 K. The two states' parabolas cross 0.73 eV up, which is the classical barrier to capture without light. Any error in HSE06's gap passes into these energies.", "At a charge of +2 at least one starting structure didn't settle, or rearranged the whole cell, and is left out. It didn't settle on every site, so a lower one may have been missed. That near the valence-band top, and at so high a charge, (+2/+1) may not lie in the gap at all, given the error of the correction for the cell's size."], "on_the_method": {"known_error": "This sort of defect wasn't checked systematically, but donors' levels deeper than 0.1 eV were 0.4 eV from measured ones on average, and anion vacancies' 0.6 eV; formation energies were 0.5 eV off for Schottky and Frenkel pairs, nearly all in halides, and a like calculation of neutral oxygen vacancies was 0.8 eV off."}}, "run_times": {"this_property": ["Our DFT code, r²SCAN single point, 2 runs (51 atoms): 7 s (24 k-points) and 19 s (80 k-points) on 16 vCPUs (AMD EPYC).", "Our DFT code, r²SCAN single point with band energies, 4 runs (51 atoms): from 13 s (24 k-points, bands at 15 k-points) to 30 s (45 k-points, bands at 4 k-points) on 16 vCPUs, summing to 92 s.", "Our DFT code, HSE06 single point with band energies (51 atoms, 12 k-points, bands at 3 k-points): 3.1 min on 16 vCPUs (Intel Xeon).", "Our DFT code, r²SCAN DFPT Γ-point phonons, permittivity and Born charges with their ground state (51 atoms, 24 k-points, further k-points of its own for the field's response): 4.4 min on 16 vCPUs (Intel Xeon).", "pydefect, finite-size charge corrections, 19 runs: 1 to 3 s each on 4 vCPUs (AMD EPYC), summing to 40 s.", "Its runs, timed or not, include those on the perfect crystal, and any on an element, but not those behind its hull of competing phases."]}}